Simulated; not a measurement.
{"formula": "Sr6Te3SeS2", "space_group": "C2/m", "property": "Seebeck coefficient against doping and temperature", "of": {"carriers": "electrons"}, "method": {"name": "Boltzmann equation at a constant relaxation time, on HSE06's bands with spin–orbit coupling, as our own script fitted them to its levels and r²SCAN's", "program": "The DFT code and BoltzTraP2 26.3.1", "known_error": "In our only tests with gaps over 1 eV in r²SCAN, on three oxides and TiCoSb, whose gaps reach 2.2 eV, it fell short of all 14 measured coefficients, typically by a third."}, "notes": ["BoltzTraP2 interpolated the bands from 443 k-points that symmetry leaves distinct, and misses further points near the edges by about 3 meV.", "Each mass is that of one parabolic band with as many electrons and the same conductivity or Seebeck coefficient.", "The values without an axis are for grains of all orientations side by side. In so low a symmetry the axes are the conductivity's principal ones, which are found anew at each doping and temperature.", "While one sign of carrier conducts, the coefficient depends on how the relaxation time changes with energy, and not on its length. The second set of values has scattering in proportion to the density of states, which in doped crystals missed measurements by more, nearly always falling short, and sometimes had the wrong sign.", "The highest power factor is sought among the dopings of 10¹⁷ to 10²¹ per cm³ that give the coefficient the carriers' own sign, and leave the Fermi level within 0.5 eV of the gap.", "Doping only moves the Fermi level in the static crystal's bands, which is crude at 10²¹ per cm³. Phonon drag and polarons are left out, and whether the crystal can be so doped or so heated isn't calculated.", "The remaining notes are on the crystal's structure and ground state.", "The gap in r²SCAN+rVV10 is typically 20 to 30% too narrow, by our tests.", "With spin–orbit coupling a gap in r²SCAN+rVV10 is usually too narrow, so it needn't be nearer the real one than the gap without."], "structure": {"cell": {"a": 7.793, "b": 13.497, "c": 7.841, "beta": 109.35}, "sites": [["Sr", "4i", 0.2371, 0, 0.7283], ["Sr", "8j", 0.246, 0.3304, 0.7295], ["Te", "2a", 0, 0, 0], ["Te", "4g", 0, 0.3351, 0], ["Se", "2d", 0, 0.5, 0.5], ["S", "4h", 0, 0.1668, 0.5]], "relaxed_in": "r²SCAN+rVV10", "starting_structure": "a calculated one from the Alexandria database"}, "values": {"net_doping_per_cm3": [1e+18, 1e+19, 1e+20, 1e+21], "seebeck_coefficient_microvolt_per_K": {"300 K": [-486, -291, -118, -25], "600 K": [-575, -378, -189, -51], "900 K": [-626, -428, -234, -77]}, "seebeck_coefficient_with_scattering_by_density_of_states_microvolt_per_K": {"300 K": [-436, -244, -85, -13], "600 K": [-527, -331, -148, -29], "900 K": [-578, -381, -190, -45]}, "seebeck_coefficient_by_axis_microvolt_per_K": {"best conducting": {"300 K": [-484, -289, -117, -30], "600 K": [-574, -377, -188, -58], "900 K": [-624, -427, -234, -82]}, "second": {"300 K": [-488, -292, -118, -20], "600 K": [-574, -377, -187, -44], "900 K": [-624, -426, -237, -70]}, "third": {"300 K": [-487, -291, -118, -26], "600 K": [-576, -379, -190, -52], "900 K": [-628, -431, -232, -78]}}, "conductivity_over_relaxation_time_1e18_per_ohm_m_s": {"300 K": [0.074, 0.74, 7.3, 63], "600 K": [0.073, 0.73, 7.2, 61], "900 K": [0.07, 0.7, 6.9, 60]}, "conductivity_over_relaxation_time_by_axis_1e18_per_ohm_m_s": {"best conducting": {"300 K": [0.078, 0.78, 7.6, 67], "600 K": [0.075, 0.75, 7.4, 66], "900 K": [0.073, 0.73, 7.2, 65]}, "second": {"300 K": [0.073, 0.73, 7.3, 62], "600 K": [0.072, 0.72, 7.1, 60], "900 K": [0.069, 0.69, 6.8, 58]}, "third": {"300 K": [0.072, 0.72, 7.1, 59], "600 K": [0.071, 0.71, 7.0, 58], "900 K": [0.069, 0.69, 6.8, 57]}}, "fermi_level_above_the_conduction_band_bottom_eV": {"300 K": [-0.08, -0.02, 0.08, 0.37], "600 K": [-0.22, -0.09, 0.05, 0.36], "900 K": [-0.37, -0.19, 0.01, 0.35]}, "conductivity_mass_in_electron_masses": {"300 K": [0.38, 0.38, 0.38, 0.45], "600 K": [0.39, 0.39, 0.39, 0.46], "900 K": [0.4, 0.4, 0.41, 0.47]}, "seebeck_mass_in_electron_masses": {"300 K": [0.94, 0.94, 0.94, 0.85], "600 K": [0.94, 0.94, 0.94, 0.87], "900 K": [0.93, 0.93, 0.92, 0.89]}, "highest_power_factor_over_relaxation_time_1e10_W_per_m_K2_s": {"300 K": 10, "600 K": 27, "900 K": 46}, "doping_at_that_power_factor_per_cm3": {"300 K": 8e+19, "600 K": 2e+20, "900 K": 3e+20}, "seebeck_coefficient_at_that_power_factor_microvolt_per_K": {"300 K": -130, "600 K": -141, "900 K": -149}, "gap_of_these_bands_eV": 2.18}, "ground_state": {"method": "r²SCAN+rVV10", "program": "dft", "energy_above_hull_meV_per_atom": 35, "magnetic_order": "none"}, "notes_on_the_results": {"notes": ["The bands are r²SCAN's, corrected by a fit to HSE06's own levels at 36 k-points. Near the edges the fit misses a point that is left out of it by about 2 meV, on average.", "The bands have a gap of 2.18 eV, against a gap of 1.84 eV in r²SCAN with spin–orbit coupling.", "Within 0.3 eV of their bottom, the conduction bands have minima at the zone-boundary point k = (0.5, 0.5, −0.5) (2 valleys) and at the zone-boundary point k = (0, 1, 0) (one valley). Here k is in the reciprocal axes of the conventional cell. Valleys with a barrier of under 15 meV between them count as one."]}, "run_times": {"this_property": ["r²SCAN single point, 2 runs (12 atoms): 10 s (3×3×3 k-mesh) and 18 s (96 k-points) on 4 vCPUs (AMD EPYC).", "r²SCAN single point with band energies, 3 runs (12 atoms, 3×3×3 k-mesh): from 11 s (bands at 53 k-points) to 17 s (bands at 80 k-points) on 16 vCPUs (AMD EPYC), summing to 44 s.", "r²SCAN single point with band energies (12 atoms, 3×3×3 k-mesh, bands at 15 k-points): 12 s on 4 vCPUs (AMD EPYC).", "r²SCAN+SOC single point with band energies, 9 runs (12 atoms, 3×3×3 k-mesh): from 9 s (bands at 4 k-points) to 63 s (bands at 98 k-points) on 16 vCPUs, summing to 5.3 min.", "Gaussian-process model of a hybrid's correction to the bands, 3 runs: 1 to 2 s each on 4 vCPUs (AMD EPYC), summing to 5 s.", "HSE06+SOC single point with band energies, 2 runs (12 atoms, 12 k-points, light settings): 1.8 min (bands at 18 k-points) and 2.0 min (bands at 12 k-points) on 32 vCPUs.", "BoltzTraP2, band interpolation and Boltzmann transport (12 atoms, 7 bands, 443 irreducible k-points): 5 s on 4 vCPUs (AMD EPYC).", "BoltzTraP2, band interpolation and search for valleys (12 atoms, 7 bands, 443 irreducible k-points): 3 s on 4 vCPUs (AMD EPYC).", "Together these used 3.7 vCPU-hours."]}}